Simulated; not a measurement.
{"formula": "Tl2Ag2Se3S", "space_group": "C2", "property": "Bader charges", "method": {"name": "r²SCAN+rVV10, with Bader's analysis of the density", "program": "our DFT code", "known_error": "In our tests on over 100 crystals, our DFT code's and VASP's mean charges of an element differed by 0.01 e in the median, and by about 0.3 e at most, in perchlorates, where our DFT code's match a calculation with all the electrons."}, "notes": ["A Bader charge is not an oxidation state: in a salt it's usually smaller, and in an alloy it also counts how the atoms share the space.", "Our own script averages the atoms' charges, and gives any maximum of the density on a bond between two like atoms of a non-metal or metalloid to those atoms.", "Electrons between the atoms, as in an electride, count as an atom's unless the density has a maximum there.", "The values leave out spin–orbit coupling.", "The remaining notes are on the crystal's structure and ground state.", "r²SCAN+rVV10 puts Cu's and Ag's filled d levels too high, so such a compound's gap is typically 0.6 to 1.1 eV too narrow, and can close."], "values": {"mean_charges_e": {"Tl": 0.78, "Ag": 0.35, "Se": -0.52, "S": -0.7}, "mean_basin_volumes_Å3": {"Tl": 26.1, "Ag": 23.4, "Se": 31.5, "S": 27.4}}, "structure": {"cell": {"a": 13.39, "b": 6.126, "c": 6.019, "beta": 116.51}, "sites": [["Tl", "4c", 0.1262, 0, 0.3696], ["Ag", "4c", 0.115, 0.5022, 0.8202], ["Se", "2a", 0, 0.7318, 0], ["Se", "4c", 0.256, 0.7673, 0.7724], ["S", "2b", 0, 0.2339, 0.5]], "relaxed_in": "r²SCAN+rVV10", "starting_structure": "a calculated one from the Open Quantum Materials Database"}, "ground_state": {"method": "r²SCAN+rVV10", "program": "our DFT code", "energy_above_hull_meV_per_atom": 29, "magnetic_order": "none"}, "run_times": {"this_property": ["Our DFT code, r²SCAN+rVV10 single point with Bader charges (8 atoms, 432 k-points): 30 s on 16 vCPUs (Intel Xeon)."]}}